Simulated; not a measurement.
{"formula": "LaScZn2", "space_group": "P4/mmm", "property": "orbital make-up of the electronic states", "method": {"name": "r²SCAN, with Löwdin's projections of the states", "program": "our DFT code", "known_error": "In our tests on 61 crystals, our DFT code and VASP agreed within 0.05 eV on a centre and 1 point on a share nine times in ten, but another choice of orbitals often changes a share by 10 to 60% of itself, and typically moves a centre by 0.1 eV, or by 0.3 for an early metal's d and 0.7 for a metal's p."}, "notes": ["Our DFT code projects the states on free atoms' orbitals, made orthogonal by Löwdin's method, and our own script averages over energy, so counts and shares are approximate.", "A shell's centre is the mean energy of the middle 80% of its filled states, over all its element's atoms, and its marks are the means around their 10% and 90% points. Its count includes its share of the bonds, so a formally empty shell has one too.", "In our tests against measurement (in arXiv:1505.05245 and arXiv:2007.11150), r²SCAN put the d states of Zn and Cd 1.6 to 3.2 eV too high.", "Energies are from the Fermi level, and states are counted down to −12 eV, or −17 for La 5d, Sc 3d and Zn 3d. A shell may have gaps between its marks, so its centre is a mean and needn't be a level. Weight in a distant band can pull a mark far out, and the centre too.", "Densities of states are of both spins, and are converged to about 5%, except beside narrow peaks and in dips. Those at the Fermi level are averaged over about 0.1 eV, so beside a steep edge they take in its tail.", "The rest of the states lies in shells that aren't named, such as most elements' outer s, or in no orbital, as between the atoms. Most metals' empty p shells aren't projected on, so their neighbours' counts and shares take in part of that weight.", "The d shells of La and Sc are wide enough to take in part of the neighbours' states, so their weight in the filled states and at the Fermi level can be too high.", "The f shell of La is empty in the free atom, so its count is mixed in from other states, and its weight in the filled states and at the Fermi level depends much on the projection."], "caution": "The crystal's structure or ground state is in some doubt; see the notes after the results.", "structure": {"cell": {"a": 3.493, "c": 7.264}, "sites": [["La", "1a", 0, 0, 0], ["Sc", "1b", 0, 0, 0.5], ["Zn", "2h", 0.5, 0.5, 0.3003]], "relaxed_in": "r²SCAN", "starting_structure": "a calculated one from the Alexandria database"}, "values": {"filled_shells": {"La 5d": {"electrons_per_atom": 2.7, "centre_eV": -1.52, "lower_mark_eV": -4.5, "upper_mark_eV": -0.2}, "La 4f": {"electrons_per_atom": 0.2, "centre_eV": -0.9, "lower_mark_eV": -3.6, "upper_mark_eV": -0.1}, "Sc 3d": {"electrons_per_atom": 2.1, "centre_eV": -1.48, "lower_mark_eV": -4.7, "upper_mark_eV": -0.2}, "Zn 3d": {"electrons_per_atom": 9.9, "centre_eV": -7.17, "lower_mark_eV": -7.3, "upper_mark_eV": -7.0}}, "states_at_the_fermi_level_per_eV_per_atom": 0.8, "mean_states_per_eV_per_atom_in_ranges_from_the_fermi_level": {"−1.5 to 0 eV": 0.77, "−0.3 to 0 eV": 0.84, "0 to 0.3 eV": 0.9, "0 to 1.5 eV": 0.96}, "shares_at_the_fermi_level_percent": {"La 5d": 38, "Sc 3d": 33, "La 4f": 4, "Zn 3d": 1, "the rest": 24}, "states_at_the_fermi_level_per_eV_per_atom_of_its_element": {"La 5d": 1.22, "La 4f": 0.13, "Sc 3d": 1.06, "Zn 3d": 0.015}}, "ground_state": {"method": "r²SCAN", "program": "our DFT code", "energy_above_hull_meV_per_atom": 26, "magnetic_order": "ferromagnetic", "kind_of_order_is_decided_in_this_method": false}, "notes_on_the_results": {"notes": ["Within 1.5 eV of the Fermi level the density of states, per eV and atom and averaged over about 0.1 eV, is highest (1.89) at +1.40 eV. Within 1.5 eV of the Fermi level it is lowest (0.41) at +0.70 eV.", "The remaining notes are on the crystal's structure and ground state.", "The magnetic order is undecided, since the lowest states are too close to rank with confidence. DFT often gives a metal weak moments that the real one lacks, so this one's may not be real."]}, "run_times": {"this_property": ["Our DFT code, r²SCAN single point with density of states (4 atoms, 500 k-points, 3,249-point k-mesh for the density of states, spin-polarised): 37 s on 4 vCPUs (AMD EPYC)."]}}